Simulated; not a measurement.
{"material": "amorphous SiO₂/largely crystalline HfO₂ with an oxide layer of 50% Sc and 50% Ta, at 10.9×10¹⁴ cations/cm²", "family": "thinner and thicker dipole layers between amorphous silica and largely crystalline hafnia", "design": {"dopant": "Ta", "codopant": "Sc", "share": 50, "cations": 12}, "added_cations_1e14_per_cm2": {"Sc": 5.44, "Ta": 5.44}, "method": "Learned potentials made this structure. NEP89 quenched the two films, and PET-MAD relaxed them, and then, with every mass set to 25 u, melted the middle of the stack at 5000 K, held it at 3200 K for 4.5 ps, cooled it to 1400 K in 9 ps and then to 100 K, and relaxed it. r²SCAN at 500 eV (PAW, Γ point, dipole correction) then relaxed it for up to 12 steps, towards 0.12 eV/Å. Atoms tagged 0 stayed where the potentials put them, and those tagged 2 moved as one body. The undoped stacks' and crystalline oxides' values were calculated beforehand in the DFT code, with the same PAW files. A threshold shift is the vacuum step of a blank, which is the same stack with a layer of HfO₂, less this stack's. The blank's layer has as many cations as this one. What HSE06 adds to the blank is taken from a blank with eight. No cell was tested for whether bonds still join the silica to the hafnia.", "check_against_measurements": "At this dose the method failed its check. With La, Al and Y, mean shifts from the blank were 0.37 V off, where predicting no shift gives 0.29, though the three came out in the measured order. From the stack with no layer, which wasn't the check's zero, they were 0.20 V off. The measured values were interpolated or scaled from other doses, and the other elements and quantities are unchecked at this one. Measured with Sc alone, in other stacks: −0.05 V for a whole film of its oxide, with fixed charge taken out (Adachi et al., ECS Transactions 11(4), 157, 2007). Measured with Ta alone, in other stacks: about +0.1 V from a cap of unknown dose (Sato et al., VLSI Symposium 2008).", "limits": "There is no silicon channel, gate metal or fixed charge, and the layer was put at the interface by hand. The potentials have no explicit long-range electrostatics. PET-MAD's energies favour large dipoles more than r²SCAN's do, so it probably exaggerates differences between layers. The slab's free faces can set its gap. The melt's height is fixed by an assumed volume for each oxide, which the added thickness mostly repeats.", "note": "This is one small glass. Its step scatters from glass to glass by 0.6 to 1.2 V, depending on the layer, so only the mean of many is a prediction. A state's shares are as the DFT code divides it among the atoms, and another division would give other shares.", "zero_of_the_shifts": "The blank only adds HfO₂ to HfO₂, which should shift nothing, yet its vacuum step lies 0.41 ± 0.05 V from that of the stack with no layer, for an unknown cause. So the zero of these shifts is unsure by about that much, and those from the blank were mostly more negative than the measured ones. This layer's mean shift is negative from the blank and positive from the stack with no layer, so the calculation doesn't show which way it moves a threshold.", "threshold_shift_of_all_cells_V": {"mean": -0.111, "standard_error": 0.075, "cells": 128, "mean_from_the_stack_with_no_layer": 0.299}, "r2SCAN": {"vacuum_step_hafnia_less_silica_eV": -2.235, "slab_gap_eV": 3.51, "highest_filled_state_shares": {"O": 0.95, "Si": 0.03, "Hf": 0.0, "Ta": 0.0, "Sc": 0.02}, "lowest_empty_state_shares": {"O": 0.35, "Si": 0.0, "Hf": 0.12, "Ta": 0.51, "Sc": 0.02}, "threshold_shift_V": 1.535, "largest_force_left_eV_per_angstrom": 0.078, "dopants": {"Sc": {"effective_coordination_number": 4.73, "oxygen_bond_angstrom": 2.07, "share_of_its_oxygens_on_Si": 0.57, "share_of_its_oxygens_on_Hf": 0.33}, "Ta": {"effective_coordination_number": 5.65, "oxygen_bond_angstrom": 1.978, "share_of_its_oxygens_on_Si": 0.24, "share_of_its_oxygens_on_Hf": 0.61}}, "Si_O_Si_bridges": 37, "oxygens_on_one_Si": 22, "O_O_bonds": 0}, "structure_from_the_learned_potentials": {"cell_angstrom": [10.5, 10.5, 31.0], "elements": "O O O O O O Si Si O Si Si O Si Si O O O Si O O O O O Si O Si O O O O O O Si O O Si Si Si O Si O O O O Si O O O Si O O Si Si Si O Si O O O Si O Si O O O Si O O O Si O O O Hf O Hf O O Hf O O O O O Hf Hf O O O O O O Hf O Hf O O O O Hf O O O O O O Hf Hf Hf Hf O O Hf O O O Hf Hf O O O Hf O O O Hf Hf Hf O Hf O O O Hf Hf O O Hf O O O O O Hf Ta O O O O Sc O Ta O O O Sc Sc Ta O O O Ta O O O O O O O O Sc O O O O O Ta Sc Sc Ta", "tags": "010010110101110000001111100001100101110110010101000011100010001111111111211221122212122212112112111122211112121122222122212122222121121112112111111111111111111111111111111111111111", "positions_angstrom": [[6.141, 8.973, 7.537], [10.139, 5.771, 11.314], [9.391, 1.949, 9.297], [10.166, 5.298, 6.491], [0.389, 9.194, 12.138], [6.963, 2.756, 8.649], [8.354, 3.198, 9.368], [9.314, 9.374, 12.421], [1.742, 6.793, 5.719], [4.42, 8.92, 10.768], [8.683, 5.002, 7.097], [8.823, 0.039, 11.368], [5.031, 5.83, 14.464], [1.183, 3.576, 15.785], [5.403, 3.307, 6.691], [3.148, 7.397, 7.895], [1.824, 9.548, 8.22], [3.17, 6.574, 6.491], [3.683, 3.306, 8.669], [4.172, 9.455, 9.286], [5.406, 9.926, 11.614], [9.84, 0.989, 15.737], [0.996, 7.639, 9.983], [3.178, 4.0, 10.152], [4.879, 7.375, 10.586], [0.199, 6.823, 6.241], [8.494, 9.266, 6.813], [4.538, 7.1, 5.762], [6.724, 8.22, 5.241], [2.758, 2.911, 11.251], [6.64, 0.122, 13.858], [7.877, 6.436, 6.875], [0.592, 8.653, 8.807], [2.004, 5.173, 10.132], [10.077, 9.801, 9.29], [9.028, 0.387, 9.782], [1.853, 8.588, 12.469], [5.636, 0.619, 12.703], [7.638, 0.006, 9.051], [7.674, 2.819, 12.315], [1.631, 5.134, 16.323], [3.407, 5.007, 6.742], [8.854, 4.558, 8.67], [1.791, 6.956, 12.303], [5.357, 8.448, 6.18], [6.519, 6.351, 14.003], [4.016, 9.436, 6.522], [8.718, 1.899, 13.141], [8.147, 7.855, 6.031], [7.968, 3.675, 6.411], [6.979, 1.038, 6.704], [7.304, 10.127, 7.524], [4.914, 1.939, 18.427], [5.458, 5.887, 10.151], [6.54, 8.848, 18.476], [4.506, 4.257, 7.658], [0.11, 7.644, 7.643], [5.345, 5.358, 8.571], [8.372, 8.041, 12.406], [3.329, 9.028, 7.97], [9.567, 7.525, 5.263], [6.842, 2.643, 7.039], [8.207, 3.423, 10.937], [1.095, 2.653, 17.099], [2.988, 9.096, 11.47], [5.183, 4.882, 17.505], [4.475, 4.764, 10.818], [3.381, 1.442, 18.451], [6.96, 5.873, 10.664], [1.094, 6.303, 10.917], [2.161, 2.744, 14.705], [1.772, 10.367, 16.362], [10.272, 3.47, 25.757], [7.65, 4.695, 15.095], [5.039, 7.756, 20.25], [10.27, 10.16, 24.231], [5.021, 9.042, 23.944], [6.847, 5.204, 22.12], [4.928, 6.28, 21.654], [5.02, 6.32, 23.745], [5.021, 3.79, 23.935], [6.769, 3.471, 25.754], [10.418, 9.942, 18.197], [8.52, 9.046, 23.938], [4.881, 1.311, 21.654], [6.77, 4.909, 24.225], [10.273, 6.276, 25.696], [10.268, 1.027, 25.708], [6.722, 2.55, 22.046], [1.52, 9.04, 23.94], [8.415, 2.603, 20.107], [10.263, 2.465, 21.986], [1.52, 7.568, 25.328], [8.508, 5.461, 16.777], [10.201, 3.732, 20.434], [8.521, 3.795, 23.942], [9.173, 9.698, 14.044], [8.312, 10.24, 20.18], [7.594, 10.193, 16.092], [3.338, 8.939, 20.601], [5.028, 1.069, 23.747], [8.52, 6.323, 23.742], [3.268, 8.716, 25.759], [5.247, 4.772, 20.32], [3.194, 2.302, 21.533], [0.791, 2.097, 19.762], [7.716, 7.109, 17.811], [1.52, 2.321, 25.333], [8.651, 6.552, 21.551], [5.02, 7.57, 25.331], [6.975, 7.767, 21.803], [6.34, 5.733, 18.234], [10.273, 4.907, 24.225], [3.271, 6.274, 25.7], [1.525, 6.318, 23.742], [10.269, 8.718, 25.755], [3.27, 10.155, 24.23], [10.111, 9.258, 20.093], [6.77, 6.277, 25.699], [6.771, 8.719, 25.757], [8.522, 1.075, 23.747], [1.521, 1.247, 21.564], [1.522, 3.788, 23.938], [5.6, 2.252, 19.892], [3.272, 3.468, 25.756], [3.272, 4.906, 24.226], [8.52, 7.573, 25.327], [5.022, 2.323, 25.329], [3.273, 1.026, 25.7], [8.5, 1.232, 21.647], [1.517, 1.068, 23.75], [3.255, 5.165, 22.096], [4.489, 4.593, 13.627], [6.771, 10.161, 24.232], [1.452, 0.998, 18.124], [10.287, 5.154, 22.053], [0.814, 7.673, 15.372], [8.521, 2.322, 25.334], [2.122, 7.36, 19.86], [10.204, 10.404, 21.894], [6.775, 1.028, 25.708], [7.517, 2.716, 15.458], [1.256, 5.014, 19.88], [1.612, 6.283, 21.576], [6.655, 9.091, 20.47], [7.624, 4.217, 13.127], [0.15, 6.48, 17.84], [4.336, 9.794, 15.782], [2.299, 9.334, 13.881], [10.322, 9.552, 16.138], [3.964, 6.941, 14.772], [6.829, 3.84, 20.644], [4.219, 1.188, 13.376], [8.987, 6.25, 14.374], [8.45, 7.755, 19.695], [7.842, 8.001, 14.551], [8.343, 5.98, 12.021], [5.973, 9.646, 16.768], [5.006, 10.205, 20.3], [5.618, 5.066, 15.888], [5.26, 3.278, 17.608], [10.298, 6.158, 15.925], [6.477, 7.823, 16.231], [10.396, 7.647, 21.376], [6.281, 2.007, 12.076], [9.027, 7.913, 16.367], [6.756, 10.436, 22.058], [5.751, 0.768, 17.717], [3.222, 7.652, 22.064], [3.247, 10.36, 22.124], [2.899, 0.52, 14.834], [8.453, 5.025, 20.195], [2.698, 7.704, 17.494], [3.701, 5.28, 17.97], [1.655, 10.147, 20.09], [10.266, 4.198, 15.198], [8.258, 1.106, 14.82], [3.449, 3.102, 13.05], [2.806, 8.209, 15.601], [2.017, 6.17, 18.256]]}, "structure_after_r2SCAN": {"cell_angstrom": [10.5, 10.5, 31.0], "elements": "O O O O O O Si Si O Si Si O Si Si O O O Si O O O O O Si O Si O O O O O O Si O O Si Si Si O Si O O O O Si O O O Si O O Si Si Si O Si O O O Si O Si O O O Si O O O Si O O O Hf O Hf O O Hf O O O O O Hf Hf O O O O O O Hf O Hf O O O O Hf O O O O O O Hf Hf Hf Hf O O Hf O O O Hf Hf O O O Hf O O O Hf Hf Hf O Hf O O O Hf Hf O O Hf O O O O O Hf Ta O O O O Sc O Ta O O O Sc Sc Ta O O O Ta O O O O O O O O Sc O O O O O Ta Sc Sc Ta", "tags": "010010110101110000001111100001100101110110010101000011100010001111111111211221122212122212112112111122211112121122222122212122222121121112112111111111111111111111111111111111111111", "positions_angstrom": [[6.141, 8.973, 7.537], [10.146, 5.69, 11.285], [9.391, 1.949, 9.297], [10.166, 5.298, 6.491], [0.32, 9.102, 12.198], [6.963, 2.756, 8.649], [8.35, 3.194, 9.364], [9.234, 9.279, 12.412], [1.742, 6.793, 5.719], [4.355, 8.887, 10.768], [8.683, 5.002, 7.097], [8.791, -0.033, 11.362], [4.849, 5.707, 14.532], [0.992, 3.399, 15.826], [5.403, 3.307, 6.691], [3.148, 7.397, 7.895], [1.824, 9.548, 8.22], [3.17, 6.574, 6.491], [3.683, 3.306, 8.669], [4.172, 9.455, 9.286], [5.322, 9.87, 11.66], [9.737, 0.869, 15.729], [0.968, 7.625, 9.987], [3.17, 3.983, 10.142], [4.828, 7.347, 10.595], [0.199, 6.823, 6.241], [8.494, 9.266, 6.813], [4.538, 7.1, 5.762], [6.724, 8.22, 5.241], [2.708, 2.891, 11.229], [6.494, 0.082, 13.922], [7.877, 6.436, 6.875], [0.592, 8.653, 8.807], [2.009, 5.165, 10.094], [10.077, 9.801, 9.29], [9.025, 0.377, 9.785], [1.803, 8.514, 12.471], [5.519, 0.574, 12.732], [7.638, 0.006, 9.051], [7.577, 2.746, 12.3], [1.444, 4.952, 16.372], [3.407, 5.007, 6.742], [8.854, 4.558, 8.67], [1.772, 6.888, 12.286], [5.357, 8.448, 6.18], [6.34, 6.216, 14.069], [4.016, 9.436, 6.522], [8.602, 1.819, 13.143], [8.147, 7.855, 6.031], [7.968, 3.675, 6.411], [6.979, 1.038, 6.704], [7.304, 10.127, 7.524], [4.764, 1.778, 18.468], [5.426, 5.868, 10.153], [6.406, 8.692, 18.483], [4.506, 4.257, 7.658], [0.11, 7.644, 7.643], [5.345, 5.358, 8.571], [8.321, 7.924, 12.382], [3.329, 9.028, 7.97], [9.567, 7.525, 5.263], [6.842, 2.643, 7.039], [8.148, 3.372, 10.94], [0.899, 2.476, 17.148], [2.907, 9.068, 11.453], [5.023, 4.739, 17.546], [4.462, 4.735, 10.824], [3.224, 1.308, 18.43], [6.93, 5.852, 10.662], [1.084, 6.265, 10.885], [1.994, 2.597, 14.757], [1.628, 10.183, 16.37], [10.117, 3.098, 25.792], [7.476, 4.56, 15.082], [4.889, 7.467, 20.271], [10.115, 9.788, 24.267], [4.865, 8.67, 23.98], [6.69, 4.83, 22.178], [4.782, 5.978, 21.675], [4.864, 5.948, 23.78], [4.866, 3.418, 23.97], [6.613, 3.098, 25.79], [10.261, 9.743, 18.223], [8.365, 8.673, 23.974], [4.726, 0.97, 21.695], [6.615, 4.536, 24.261], [10.118, 5.904, 25.732], [10.113, 0.654, 25.744], [6.574, 2.189, 22.092], [1.364, 8.668, 23.975], [8.265, 2.29, 20.165], [10.107, 2.126, 22.033], [1.364, 7.196, 25.364], [8.329, 5.337, 16.746], [10.044, 3.417, 20.48], [8.366, 3.423, 23.978], [9.005, 9.598, 14.028], [8.176, 9.947, 20.228], [7.526, 10.112, 16.153], [3.179, 8.625, 20.626], [4.873, 0.697, 23.783], [8.365, 5.95, 23.778], [3.112, 8.344, 25.794], [5.16, 4.538, 20.298], [3.04, 1.96, 21.601], [0.66, 1.812, 19.819], [7.554, 6.97, 17.778], [1.365, 1.949, 25.369], [8.493, 6.23, 21.576], [4.864, 7.197, 25.367], [6.796, 7.397, 21.817], [6.142, 5.675, 18.221], [10.117, 4.534, 24.261], [3.116, 5.901, 25.736], [1.37, 5.945, 23.778], [10.113, 8.345, 25.791], [3.115, 9.782, 24.266], [9.968, 8.958, 20.103], [6.614, 5.904, 25.735], [6.615, 8.346, 25.793], [8.366, 0.703, 23.783], [1.371, 0.911, 21.608], [1.367, 3.416, 23.974], [5.398, 1.987, 19.972], [3.116, 3.095, 25.791], [3.116, 4.534, 24.261], [8.364, 7.2, 25.363], [4.867, 1.95, 25.365], [3.118, 0.653, 25.735], [8.355, 0.91, 21.688], [1.361, 0.696, 23.786], [3.109, 4.829, 22.115], [4.28, 4.501, 13.66], [6.615, 9.788, 24.268], [1.301, 0.808, 18.133], [10.138, 4.812, 22.094], [0.678, 7.523, 15.393], [8.366, 1.95, 25.37], [1.933, 7.07, 19.92], [10.066, 10.06, 21.926], [6.62, 0.656, 25.743], [7.355, 2.595, 15.453], [1.053, 4.74, 19.88], [1.459, 5.948, 21.604], [6.501, 8.774, 20.492], [7.512, 4.14, 13.115], [-0.031, 6.329, 17.847], [4.214, 9.692, 15.833], [2.246, 9.208, 13.906], [10.135, 9.423, 16.154], [3.803, 6.822, 14.89], [6.675, 3.514, 20.696], [4.093, 1.124, 13.397], [8.857, 6.108, 14.346], [8.261, 7.488, 19.728], [7.72, 7.837, 14.502], [8.34, 5.857, 11.979], [5.883, 9.543, 16.771], [4.844, 9.91, 20.315], [5.426, 4.881, 15.92], [5.191, 3.148, 17.736], [10.141, 6.015, 15.921], [6.362, 7.732, 16.209], [10.22, 7.316, 21.396], [6.182, 1.935, 12.072], [8.884, 7.765, 16.33], [6.595, 10.064, 22.091], [5.628, 0.638, 17.755], [3.082, 7.315, 22.084], [3.094, 10.011, 22.166], [2.804, 0.393, 14.866], [8.283, 4.717, 20.228], [2.504, 7.524, 17.576], [3.52, 5.079, 17.99], [1.515, 9.852, 20.113], [10.089, 4.038, 15.224], [8.141, 1.007, 14.816], [3.259, 3.011, 13.068], [2.646, 8.111, 15.691], [1.825, 5.956, 18.273]]}, "run_times": ["melt and quench of 2 cells with the learned potential PET-MAD, 64 runs (180 atoms): 2,666 to 7,675 s each on 4 vCPUs (AMD EPYC, Intel Xeon).", "r²SCAN relaxation, 128 runs (180 atoms): 144 to 955 s each on 16 vCPUs (AMD EPYC, Intel Xeon).", "HSE06 single point, 4 runs (180 atoms): 532 to 933 s each on 16 vCPUs (AMD EPYC)."]}